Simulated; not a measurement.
{"formula": "Sn0.875Rh0.125S", "space_group": "Pnma", "property": "random alloy", "of": {"alloy": "Sn1-xRhxS", "x": 0.125}, "method": {"name": "r²SCAN+rVV10 on a special quasirandom cell of 64 atoms, at 0 K and without the entropy of mixing; the gap is HSE06's without spin–orbit coupling, from that cell's highest filled level to its lowest empty one", "program": "The DFT code, and icet 4.0 for the arrangement", "known_error": "In our tests on 13 compounds of Ru, Rh or Os without moments, to which it gave under 2.3 eV, HSE06's gap was always wider than the measured one, by 0.35 eV on average."}, "notes": ["The gap is that of one small arrangement, whose outermost levels may lie on a few atoms, so it can differ in a larger cell.", "Sn and Rh differ by an odd number of valence electrons. The cell has no spin and no defect to compensate that, where a real alloy may trap or compensate its carriers.", "The cell holds only 4 Rh atoms, so it is a rough stand-in for a random alloy.", "The distances are means over each shared site's 3 nearest atoms in the structure that is given, and leave out any bond that the cell has formed since."], "caution": "Some of these results are doubtful; see the notes after them.", "values": {"band_gap_eV": 0.82, "mixing_energy_meV_per_atom": 60.0, "interaction_parameter_eV_per_shared_site": 1.097, "formation_energy_eV_per_atom": -0.452, "density_g_per_cm3": 5.19, "volume_Å3_per_atom": 23.78, "volume_above_vegards_law_percent": 1.7, "mean_lengths_of_the_given_structures_bonds_Å": {"Sn–S": 2.63, "Rh–S": 2.4}}, "structure": {"cell": {"a": 10.75, "b": 3.826, "c": 4.626}, "sites": [[{"Sn": 0.875, "Rh": 0.125}, "4c", 0.1126, 0.25, 0.1527], ["S", "4c", 0.3453, 0.25, 0.008]], "relaxed_in": "r²SCAN+rVV10", "starting_structure": "one between the relaxed SnS and RhS, both begun in the structure of SnS, which is a measured one from the Crystallography Open Database"}, "ground_state": {"method": "r²SCAN+rVV10", "program": "dft", "energy_above_hull_meV_per_atom": 104}, "notes_on_the_results": {"notes": ["The cell didn't keep the structure that is given, since its atoms moved up to 1.4 Å from their sites, so its values are those of a distorted form.", "RhS keeps this space group, but differs much from SnS in its atoms' places or its cell's shape, and the mixing energy and Vegard's law are taken from that form.", "Among measured and predicted phases the hull is of SnS (Pnma), Sn2S3 (Pnma) and Rh2Sn3S3 (R-3), and lies 44 meV per atom below those end members.", "Neither end member was found to have moments, and the cell was calculated without spin. Another cell, which was started with parallel spins on Rh, gave a mixing energy of 60.0 meV per atom, at x = 0.125.", "The structure is the supercell's average, in SnS's symmetry, and the atoms lie up to 1.40 Å from its sites. A learned potential took the relaxation's first steps, and DFT finished it.", "The formation energy is relative to grey Sn, fcc Rh and orthorhombic S₈."]}, "run_times": {"this_property": ["r²SCAN+rVV10 single point, 2 runs (8 atoms): 5 s (32 k-points) and 6 s (50 k-points, spin-polarised) on 4 vCPUs.", "r²SCAN+rVV10 relaxation, 2 runs (8 atoms, 9 steps): 12 s (50 k-points) and 20 s (210 k-points) on 4 vCPUs.", "r²SCAN+rVV10 single point with band energies, 4 runs (8 atoms, 50 k-points): from 5 s (bands at 25 k-points) to 9 s (bands at 91 k-points) on 4 vCPUs (AMD EPYC), summing to 25 s.", "r²SCAN+rVV10+SOC single point with band energies (8 atoms, 32 k-points, bands at 15 k-points): 31 s on 4 vCPUs (AMD EPYC 7R43).", "The learned potential PET-MAD, first guess at the structure, which DFT may not use (8 atoms): 11 s on 4 vCPUs (AMD EPYC).", "r²SCAN+rVV10 single point, 6 runs (8 atoms): from 3 s (252 k-points, light settings) to 8 s (50 k-points, spin-polarised) on 4 vCPUs (AMD EPYC), summing to 36 s.", "r²SCAN+rVV10 single point, 2 runs (64 atoms, 80 k-points): 2.0 to 2.2 min each on 16 vCPUs (AMD EPYC).", "r²SCAN+rVV10 relaxation, 8 runs: from 5 s (8 atoms, 320 k-points, 6 steps) to 14 min (64 atoms, 36 k-points, spin-polarised, 7 steps) on 16 vCPUs, summing to 33 min.", "r²SCAN+rVV10 relaxation (8 atoms, 120 k-points, 4 steps): 6 s on 4 vCPUs (AMD EPYC).", "r²SCAN+rVV10 single point with band energies, 4 runs: from 9 s (8 atoms, 360 k-points, bands at 293 k-points) to 4.0 min (64 atoms, 18 k-points, bands at 38 k-points) on 16 vCPUs, summing to 9.4 min.", "The learned potential PET-OMat, relaxations of the shaken end members, with the choice of their supercell (64 atoms): 34 s on 4 vCPUs (AMD EPYC).", "icet and the learned potential PET-OMat, search for a special quasirandom structure, and its relaxation to start DFT from (64 atoms): 74 s on 4 vCPUs (AMD EPYC).", "HSE06 single point with band energies (64 atoms, 8 k-points, bands at 3 k-points): 5.4 min on 32 vCPUs (Intel Xeon).", "HSE06 single point (64 atoms, 8 k-points): 2.8 min on 32 vCPUs (Intel Xeon).", "Together these used 17 vCPU-hours.", "Of these, the runs added for a random alloy's supercell (methods run: r²SCAN+rVV10, a learned potential, HSE06) used 17 vCPU-hours.", "A calculation may also rest on runs that weren't added for it.", "Its runs, timed or not, include those on its pure end members."]}}